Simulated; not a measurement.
{"formula": "CH4CsN3", "space_group": "Pnma", "property": "electronic permittivity and Born charges", "method": {"name": "HSE06 perturbation theory, with the ions held, on the structure from r²SCAN+rVV10", "program": "dft", "known_error": "In our tests of HSE06 on 19 crystals without moments, the electronic permittivity was typically 2% from the measured one, and at worst 35% too low, but no tested crystal was molecular or hydrogen-bonded."}, "notes": ["The indices and the reflectance, at normal incidence, hold well below the gap and above the vibrations, and the polarisability is by Clausius and Mossotti's relation. A single permittivity is a mean over directions, and the single index and the reflectance follow from the mean electronic permittivity. The principal indices are listed lowest first, and the birefringence is their spread.", "Tensors have x along a and y in the plane of a and b, and a Born tensor is that of the atom at its site's listed position, with a row for each direction of the field. An element's sites are numbered in the structure's order.", "The structure's stability wasn't tested in HSE06.", "The remaining notes are on the crystal's structure and ground state.", "The gap in r²SCAN+rVV10 is typically 20 to 30% too narrow, by our tests."], "structure": {"cell": {"a": 7.042, "b": 7.17, "c": 7.748}, "sites": [["Cs", "4c", 0.0167, 0.25, 0.0787], ["C", "4c", 0.1225, 0.25, 0.6307], ["N", "4c", -0.0128, 0.25, 0.5026], ["N", "8d", 0.1805, 0.0813, 0.6834], ["H", "8d", 0.0598, 0.6277, 0.5501], ["H", "8d", 0.2162, 0.5997, 0.2742]], "relaxed_in": "r²SCAN+rVV10", "starting_structure": "a calculated one from the Materials Project"}, "values": {"electronic_permittivity": 2.95, "refractive_index": 1.72, "principal_refractive_indices": [1.682, 1.683, 1.789], "birefringence": 0.107, "reflectance_below_the_gap": 0.07, "electronic_polarisability_Å3_per_formula_unit": 9.21, "electronic_permittivity_tensor": [[2.83, 0, 0], [0, 3.2, 0], [0, 0, 2.83]], "born_charges_e": [{"site": "Cs", "mean": 1.39, "tensor": [[1.39, 0, 0.11], [0, 1.35, 0], [-0.03, 0, 1.44]]}, {"site": "C", "mean": 1.65, "tensor": [[1.22, 0, 1.3], [0, 2.56, 0], [1.18, 0, 1.16]]}, {"site": "N1", "mean": -1.41, "tensor": [[-1.6, 0, -0.5], [0, -1.03, 0], [-0.45, 0, -1.59]]}, {"site": "N2", "mean": -1.54, "tensor": [[-1.17, 0.35, -0.07], [0.35, -2.27, 0.33], [-0.03, 0.36, -1.17]]}, {"site": "H1", "mean": 0.52, "tensor": [[0.41, -0.27, 0.01], [-0.3, 0.69, -0.38], [0.04, -0.33, 0.45]]}, {"site": "H2", "mean": 0.2, "tensor": [[0.26, 0.09, 0.06], [0.01, 0.14, -0.06], [0.09, -0.1, 0.22]]}]}, "ground_state": {"method": "r²SCAN+rVV10", "program": "dft", "energy_above_hull_meV_per_atom": 0, "magnetic_order": "none"}, "run_times": {"this_property": ["HSE06 single point (36 atoms, 8 k-points): 12 s on 16 vCPUs (AMD EPYC).", "HSE06 DFPT permittivity and Born charges with their ground state (36 atoms, 8 k-points, further k-points of its own for the field's response): 71 s on 16 vCPUs (AMD EPYC).", "Together these used 22 vCPU-minutes."]}}